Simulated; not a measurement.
{"material": "amorphous Hf₀.₈Zn₀.₂O₁.₈ on GaN", "family": "amorphous insulators on GaN and silicon carbide", "design": {"channel": "GaN", "host": "Hf", "guest": "Zn", "share": 0.2, "nitrogen": 0}, "what": "one cell of amorphous Hf₀.₈Zn₀.₂O₁.₈", "formula": "Hf28Zn7O63", "method": "Quenched from the melt with the learned potential PET-MAD, which also gave the vibrations, and relaxed with its cell in r²SCAN (our DFT code). The gap with vibrations is from one snapshot, so its difference from the gap at rest is noisy. A gap is at Γ. It passes over one filled level for every 20 anions, and up to as many empty ones that are spread over fewer than ten atoms. The optical permittivity is from r²SCAN in VASP.", "check_against_measurements": {"summary": "Barriers for holes were compared with 18 photoemission values from three groups, mostly of simple oxides on GaN. A change of insulator within one group's values was 0.63 eV off, against 1.03 eV for predicting no change, but among the metal oxides alone it was hardly better than predicting no change. Barriers for electrons failed the same check (1.6 eV off, no better than no change), and oxynitrides, the interface's own dipole and the other properties are unchecked.", "properties": {"barrier for holes": {"bar": "missed, with an error in a change of 0.63 eV, where 0.5 was allowed and predicting no change gives 1.03", "least_change_taken_as_resolved": "0.65 eV"}}, "failed": {"barrier for electrons": "an error in a change of 1.63 eV, against a bar of 0.50 and 1.60 for predicting no change"}}, "known_limit": "Against 12 measured cases on GaN and SiC, ten of this method's conduction edges were within about 0.8 eV, as often high as low. MgO's was about 3 eV too low, and that of an oxide of Al and Ti 1.5 eV too high. So a change in the barrier for electrons between insulators was no better than predicting none.", "caveats": ["By our own rule, a cell is partly crystallised if its cations' strongest Bragg peak is over half a perfect crystal's. Glassy ones have 0.15 to 0.4 of it, and some lie between.", "The hybrid's gaps of these glasses can miss those of real films by about 2 eV either way. Silica's is 9.9 eV against a measured 8.9 (Afanas'ev and Stesmans, 2000), and MgO's barriers on GaN are 2.3 eV for holes and 0.1 for electrons, against a measured 1.2 and 2.8 (Supardan and colleagues, 2019)."], "quench_ps": 13.8, "partly_crystallised": false, "density_g_cm3": 8.391, "optical_permittivity_zz": 4.056, "gap_ev": {"r2scan": 4.382, "hse06": 5.494, "dielectric_dependent_pbe0": 6.206, "dielectric_dependent_pbe0_with_vibrations": 5.805}, "cations": {"Hf": {"anions_around": 6.036, "median_bond_angstrom": 2.085}, "Zn": {"anions_around": 4.143, "median_bond_angstrom": 1.989}}, "largest_force_left_ev_angstrom": 0.037, "structure_from_learned_potential": {"lattice_angstrom": [[10.85, 0.0, 0.0], [0.0, 10.85, 0.0], [0.0, 0.0, 10.85]], "sites_fractional": [["O", 0.2816, 0.6299, 0.2719], ["Hf", 0.8258, 0.1266, 0.0832], ["Hf", 0.3815, 0.9405, 0.4657], ["Hf", 0.4346, 0.6405, 0.6268], ["O", 0.7674, 0.4765, 0.3569], ["O", 0.2968, 0.7228, 0.0327], ["O", 0.6905, 0.9809, 0.1063], ["Hf", 0.5295, 0.055, 0.1742], ["Hf", 0.2239, 0.2079, 0.2875], ["Zn", 0.1132, 0.5442, 0.6865], ["O", 0.7138, 0.0861, 0.6968], ["O", 0.7535, 0.7223, 0.2548], ["Hf", 0.8951, 0.6151, 0.3256], ["Hf", 0.4319, 0.3899, 0.4622], ["O", 0.0284, 0.9904, 0.4273], ["O", 0.6472, 0.4077, 0.909], ["O", 0.0958, 0.7638, 0.5766], ["O", 0.5734, 0.2757, 0.4814], ["Hf", 0.6921, 0.2965, 0.3323], ["O", 0.8898, 0.5671, 0.1298], ["Hf", 0.7943, 0.5722, 0.6401], ["Hf", 0.0663, 0.9167, 0.2556], ["O", 0.5212, 0.9895, 0.5625], ["O", 0.3134, 0.2764, 0.551], ["O", 0.167, 0.8965, 0.905], ["Zn", 0.5844, 0.3735, 0.7422], ["O", 0.7903, 0.9571, 0.4649], ["O", 0.8395, 0.6847, 0.4995], ["O", 0.1452, 0.2078, 0.6977], ["Hf", 0.1219, 0.7128, 0.9871], ["O", 0.6305, 0.1105, 0.3284], ["O", 0.9183, 0.2211, 0.7413], ["Hf", 0.8735, 0.04, 0.7899], ["O", 0.2768, 0.0814, 0.4124], ["O", 0.2334, 0.8512, 0.3181], ["O", 0.8237, 0.8565, 0.696], ["Hf", 0.1779, 0.8415, 0.7261], ["O", 0.1528, 0.0611, 0.1743], ["O", 0.2502, 0.5618, 0.5578], ["O", 0.9554, 0.4821, 0.6267], ["O", 0.6629, 0.5001, 0.1198], ["Hf", 0.5618, 0.3558, 0.0649], ["O", 0.5152, 0.5663, 0.4588], ["O", 0.1739, 0.4168, 0.8011], ["O", 0.2201, 0.196, 0.9098], ["Hf", 0.5833, 0.0923, 0.8392], ["O", 0.1259, 0.5416, 0.0644], ["O", 0.005, 0.8042, 0.1062], ["Hf", 0.1939, 0.6832, 0.429], ["O", 0.3013, 0.3799, 0.324], ["O", 0.0427, 0.5045, 0.3088], ["Zn", 0.1424, 0.0469, 0.9937], ["O", 0.5068, 0.6827, 0.1898], ["O", 0.47, 0.9243, 0.2995], ["O", 0.5115, 0.1669, 0.9978], ["O", 0.677, 0.2342, 0.1478], ["O", 0.7164, 0.4123, 0.6387], ["O", 0.0852, 0.2233, 0.4141], ["Hf", 0.9958, 0.4124, 0.1504], ["O", 0.3473, 0.7555, 0.7543], ["O", 0.9782, 0.1219, 0.9541], ["O", 0.898, 0.2581, 0.2086], ["O", 0.3893, 0.1786, 0.1972], ["O", 0.9281, 0.3895, 0.967], ["Hf", 0.6117, 0.5826, 0.2899], ["Hf", 0.805, 0.8344, 0.1064], ["Hf", 0.2701, 0.4813, 0.1654], ["Zn", 0.4004, 0.837, 0.9126], ["O", 0.0212, 0.9831, 0.6716], ["Hf", 0.3067, 0.3032, 0.7278], ["Zn", 0.8727, 0.3195, 0.6017], ["O", 0.7444, 0.1364, 0.9158], ["Hf", 0.0499, 0.2817, 0.8536], ["O", 0.0988, 0.6821, 0.8101], ["Hf", 0.9248, 0.8564, 0.534], ["O", 0.7138, 0.7121, 0.9968], ["Hf", 0.6686, 0.0795, 0.5106], ["O", 0.2623, 0.9706, 0.6186], ["O", 0.4764, 0.2245, 0.7645], ["Hf", 0.7082, 0.7873, 0.8218], ["O", 0.8363, 0.9052, 0.9249], ["O", 0.1592, 0.3215, 0.1434], ["O", 0.819, 0.6183, 0.8157], ["O", 0.3585, 0.759, 0.4974], ["O", 0.5378, 0.4013, 0.2797], ["O", 0.6111, 0.6744, 0.6939], ["Zn", 0.3363, 0.2206, 0.0307], ["O", 0.4198, 0.9304, 0.0683], ["O", 0.0151, 0.7575, 0.3586], ["O", 0.9003, 0.9969, 0.1999], ["Hf", 0.7832, 0.5273, 0.9774], ["Hf", 0.1424, 0.1019, 0.5507], ["Hf", 0.3719, 0.7966, 0.1927], ["O", 0.5622, 0.9068, 0.8462], ["O", 0.8122, 0.2212, 0.4638], ["O", 0.3875, 0.4089, 0.0437], ["O", 0.4333, 0.4539, 0.6713], ["Zn", 0.9335, 0.1426, 0.3575]]}, "structure_after_r2scan": {"lattice_angstrom": [[11.038, -0.025, 0.111], [-0.025, 10.811, -0.147], [0.111, -0.147, 10.722]], "sites_fractional": [["O", 0.286, 0.6244, 0.2691], ["Hf", 0.8214, 0.1236, 0.0833], ["Hf", 0.3844, 0.9488, 0.4733], ["Hf", 0.4442, 0.6509, 0.6307], ["O", 0.7578, 0.4794, 0.3652], ["O", 0.2944, 0.7263, 0.0304], ["O", 0.6914, 0.9792, 0.1222], ["Hf", 0.5287, 0.0558, 0.1784], ["Hf", 0.2214, 0.2052, 0.2843], ["Zn", 0.1192, 0.5366, 0.6783], ["O", 0.7212, 0.0885, 0.6899], ["O", 0.7542, 0.7214, 0.2598], ["Hf", 0.8927, 0.6097, 0.326], ["Hf", 0.4077, 0.4161, 0.4574], ["O", 0.0237, 0.9862, 0.4308], ["O", 0.6494, 0.4052, 0.909], ["O", 0.0967, 0.757, 0.5786], ["O", 0.5522, 0.313, 0.491], ["Hf", 0.6685, 0.3035, 0.3536], ["O", 0.8912, 0.5652, 0.1289], ["Hf", 0.8041, 0.5614, 0.6402], ["Hf", 0.0635, 0.9131, 0.2562], ["O", 0.524, 0.9884, 0.573], ["O", 0.3111, 0.2922, 0.5507], ["O", 0.1598, 0.8954, 0.9075], ["Zn", 0.5774, 0.3791, 0.7354], ["O", 0.7899, 0.9294, 0.4556], ["O", 0.8475, 0.6789, 0.5061], ["O", 0.1507, 0.2082, 0.6955], ["Hf", 0.1238, 0.7106, 0.9855], ["O", 0.6052, 0.1164, 0.3485], ["O", 0.9259, 0.2137, 0.7353], ["Hf", 0.8743, 0.0387, 0.7922], ["O", 0.2755, 0.0846, 0.415], ["O", 0.2294, 0.849, 0.3138], ["O", 0.8253, 0.8609, 0.7001], ["Hf", 0.1786, 0.8436, 0.7272], ["O", 0.1514, 0.0566, 0.175], ["O", 0.2613, 0.5561, 0.5416], ["O", 0.9604, 0.4725, 0.6252], ["O", 0.6699, 0.4979, 0.1222], ["Hf", 0.5658, 0.3536, 0.069], ["O", 0.5132, 0.584, 0.4591], ["O", 0.1743, 0.4186, 0.8022], ["O", 0.222, 0.1957, 0.908], ["Hf", 0.5866, 0.0961, 0.8284], ["O", 0.1296, 0.5411, 0.0628], ["O", 0.0026, 0.8006, 0.1067], ["Hf", 0.1977, 0.6874, 0.4261], ["O", 0.2915, 0.3799, 0.3166], ["O", 0.0333, 0.496, 0.3084], ["Zn", 0.1375, 0.0517, 0.9934], ["O", 0.5072, 0.683, 0.1843], ["O", 0.4664, 0.9236, 0.3017], ["O", 0.5175, 0.1628, 0.9968], ["O", 0.6722, 0.2297, 0.1607], ["O", 0.7215, 0.4041, 0.6436], ["O", 0.0809, 0.2188, 0.4133], ["Hf", 0.9988, 0.4116, 0.1425], ["O", 0.3511, 0.769, 0.7556], ["O", 0.9772, 0.1229, 0.9511], ["O", 0.9047, 0.2569, 0.1931], ["O", 0.3862, 0.1761, 0.1952], ["O", 0.9308, 0.3924, 0.9572], ["Hf", 0.6113, 0.5897, 0.2872], ["Hf", 0.8065, 0.834, 0.1127], ["Hf", 0.272, 0.4757, 0.1557], ["Zn", 0.4059, 0.8422, 0.9118], ["O", 0.0246, 0.9773, 0.6749], ["Hf", 0.3091, 0.3081, 0.7294], ["Zn", 0.8703, 0.308, 0.6016], ["O", 0.7431, 0.1341, 0.9151], ["Hf", 0.0537, 0.2792, 0.85], ["O", 0.1086, 0.6778, 0.8061], ["Hf", 0.9306, 0.8498, 0.5366], ["O", 0.7179, 0.7115, 0.0], ["Hf", 0.6797, 0.0556, 0.506], ["O", 0.2596, 0.9757, 0.6212], ["O", 0.475, 0.2276, 0.7635], ["Hf", 0.7116, 0.787, 0.8265], ["O", 0.8366, 0.9102, 0.9342], ["O", 0.1589, 0.3186, 0.1372], ["O", 0.8224, 0.6183, 0.8147], ["O", 0.3537, 0.7681, 0.5016], ["O", 0.5282, 0.4111, 0.2747], ["O", 0.6144, 0.6779, 0.6988], ["Zn", 0.3452, 0.2117, 0.022], ["O", 0.4241, 0.9295, 0.069], ["O", 0.0158, 0.7524, 0.3581], ["O", 0.9028, 0.0005, 0.2035], ["Hf", 0.7857, 0.5237, 0.9756], ["Hf", 0.1364, 0.098, 0.5494], ["Hf", 0.3724, 0.795, 0.1916], ["O", 0.5717, 0.9116, 0.8472], ["O", 0.8011, 0.2118, 0.459], ["O", 0.3941, 0.4021, 0.037], ["O", 0.4288, 0.4712, 0.686], ["Zn", 0.9323, 0.1534, 0.3441]]}, "run_times": ["r²SCAN and HSE06 on the channel's crystal in our DFT code (4 atoms): 11 s on 16 vCPUs (Intel Xeon).", "melt, quench and vibrations of the glass with PET-MAD, 6 runs (98 atoms): 1,571 to 3,430 s each on 4 vCPUs (AMD EPYC).", "r²SCAN relaxation of the glass in our DFT code, 6 runs (98 atoms): 182 to 268 s each on 16 vCPUs (AMD EPYC, Intel Xeon).", "levels of the glass in our DFT code, once with HSE06 and twice with dielectric-dependent PBE0, 6 runs (98 atoms): 404 to 908 s each on 16 vCPUs (AMD EPYC, Intel Xeon).", "melt and quench of the insulator on the channel with PET-MAD, 10 runs (289 atoms): 1,062 to 3,374 s each on 16 vCPUs (AMD EPYC, Intel Xeon).", "r²SCAN relaxation of the stack in our DFT code, 10 runs (379 atoms): 439 to 1,462 s each on 16 vCPUs (AMD EPYC, Intel Xeon)."]}